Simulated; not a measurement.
{"formula": "K2Zn(SO4)2·6H2O", "space_group": "P2_1/c", "property": "spin–orbit splittings at the band edges", "method": {"name": "r²SCAN with spin–orbit coupling", "program": "dft", "known_error": "In our tests on 11 semiconductors with no atom heavier than tellurium, r²SCAN's split-off energies were typically 5% under the measured ones (in Carrier and Wei, arXiv:cond-mat/0403409), while its gaps are usually too narrow, and its spin splittings have had only one test against measurement (Sakano et al., arXiv:1205.3005)."}, "notes": ["The bands, and so the gap, were made self-consistent with spin–orbit coupling, with no atom moved.", "The crystal has an inversion, which with time reversal keeps every level twofold, so no band's spins are split.", "Coordinates of k are in the reciprocal axes of the conventional cell.", "The remaining notes are on the crystal's structure and ground state.", "The gap in r²SCAN is typically 20 to 30% too narrow, by our tests."], "caution": "The crystal's structure or ground state is in some doubt; see the notes after the results.", "values": {"r²SCAN_gap_without_the_coupling_eV": 5.66, "r²SCAN_gap_with_the_coupling_eV": 5.66, "valence_top_at": "zone-boundary point k = (0.5, 0, 0)", "conduction_bottom_at": "Γ", "valence_spin_splitting_meV": 0, "valence_spin_splitting_coefficient_α_eV_Å": 0, "conduction_spin_splitting_meV": 0, "conduction_spin_splitting_coefficient_α_eV_Å": 0}, "structure": {"cell": {"a": 6.156, "b": 12.111, "c": 8.956, "beta": 104.42}, "sites": [["K", "4e", 0.3444, 0.1574, 0.6345], ["Zn", "2a", 0, 0, 0], ["H", "4e", -0.0027, 0.1915, 0.8563], ["H", "4e", 0.0737, 0.6011, 0.7718], ["H", "4e", 0.0922, 0.1241, 0.2542], ["H", "4e", 0.3211, 0.0876, 0.2201], ["H", "4e", 0.3293, 0.6452, 0.5274], ["H", "4e", 0.3384, 0.559, 0.3982], ["S", "4e", 0.2768, 0.6331, 0.0875], ["O", "4e", 0.0343, 0.1168, 0.8276], ["O", "4e", 0.0533, 0.6703, 0.1037], ["O", "4e", 0.1687, 0.1135, 0.1717], ["O", "4e", 0.2532, 0.5721, 0.9416], ["O", "4e", 0.2995, 0.5674, 0.4974], ["O", "4e", 0.3832, 0.5592, 0.2178], ["O", "4e", 0.4251, 0.7304, 0.0909]], "relaxed_in": "r²SCAN", "starting_structure": "a measured one from the Crystallography Open Database"}, "ground_state": {"method": "r²SCAN", "program": "dft", "energy_above_hull_meV_per_atom": 0, "magnetic_order": "none"}, "notes_on_the_results": {"notes": ["Without the coupling, neither edge is a threefold level that lies clear of the other bands, so no split-off energy is given.", "The remaining notes are on the crystal's structure and ground state.", "Learned potentials relaxed some other structures of this formula and put them higher, and DFT didn't calculate them, so one may still be lower."]}, "run_times": {"this_property": ["r²SCAN+SOC single point with band energies (62 atoms, 20 k-points, with a search for the band edges over many further k-points): 49 s on 16 vCPUs (AMD EPYC)."]}}